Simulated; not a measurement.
{"film": "amorphous In–Zn oxide (In:Zn = 1:5)", "defect": "an oxygen vacancy", "method": "Plane-wave PAW DFT in VASP 6.6.1, with the potentials In_d, Ga_d_GW, Zn, O and H, at 450 eV, in a periodic amorphous cell of about 72 metal atoms, made self-consistent at the one k-point (¼, ¼, ¼). Each run begins with a rough one in PBEsol, which in a charged cell gives a BRMIX warning, as it starts from neutral atoms. Every run is a single point at a structure that r²SCAN relaxed in our DFT code, in a cell that a learned potential had quenched. A defect's structure is a minimum from a search about one site. It needn't be the lowest there, nor its charge the stable one. The cell has one defect for about 100 O, and a uniform background cancels any charge. Its O are matched to the perfect film's by the least movement, which also names any vacant site, and a distance from the defect is from the nearest of that site and its H. r²SCAN and LAK are meta-GGAs, and HSE06 is a screened hybrid. A shift is a core electron's binding energy, as XPS sees it, less its element's mean in the perfect cell. An initial-state shift has no hole, and is that of the depth of r²SCAN's 1s level, for the metals too. A shift with the hole comes from the cost in total energy of taking an electron from one atom's O 1s, In 3d, Ga 2p or Zn 2p shell and out of the cell, while the valence electrons relax, without spin, and the atoms and the other core electrons are held. That cost less the 1s level's depth is set against its mean over eight O, or two atoms of that metal, drawn at random from the perfect cell, and the difference is added to the initial-state shift. A defect's cell is aligned with the perfect one on the levels of the half of the atoms that lie furthest from the defect. The atoms described are any hydroxyl's O, the nearest metal to any H on metal and, where electrons are trapped, the nearby metal or pair of metals whose spheres gain most s electrons in r²SCAN. Beside an H, those must also match the metals that hold the electrons in our DFT code. If that leaves no O or no metal, the most changed one is added, which is that within 4 Å whose 1s level the defect moves most, up or down. In, Ga and Zn count as bonded to O within 2.65, 2.35 and 2.5 Å, and to H within 2.45, 2.2 and 2.25, and H to O within 1.3.", "film's_making": "The film is modelled by 6 cubic, periodic and stoichiometric cells of 150 atoms, with no surface and no hydrogen of their own. A learned potential cooled each from a melt, at 30 K/ps from 1,900 to 700 K, at no pressure. Most compositions were cooled more slowly, but those like this one then tend to crystallise. 2 more of this film's cells were dropped for beginning to crystallise. r²SCAN relaxed the cells to zero pressure, though a cube keeps a shear stress of about 1 GPa, and aged them: it put a vacancy (neutral, and +2) or a proton at each O, or a hydride beside each metal atom, relaxed, undid that and relaxed again, and kept any form that was over 0.04 eV lower with no O–O or metal–metal bond. A wider search can still find lower ones. A sputtered or ALD film isn't made so, and its structure may differ.", "known_errors": "An initial-state shift can have the wrong sign beside a defect: in our first 450 or so defects, r²SCAN's hole added 0.4 to 1.0 eV at a hydroxyl, and took 0.3 to 1.0 eV from a metal with trapped electrons, 0.2 ± 0.1 from a hydride's metal and 0.1 ± 0.2 from an O beside a vacancy. Beside a charged defect that was alone, with no free carriers, the shifts would be roughly 0.2 eV higher for each positive charge and lower for each negative one, which can be 100% of them, and that isn't added. The few drawn atoms leave the zero of the shifts with a hole unsure by about 0.04 eV, or 8% of a shift of 0.5 eV. In five defects' cells, a cutoff of 600 eV or four k-points moved r²SCAN's shifts by at most 0.01 eV, or 2% of their mean size. Between gases, such shifts were within about 5% of those of PySCF with all electrons, though each metal had only two or three gases. No larger cell was tried, and no second code has repeated a film.", "lab_check": "Against hydroxyls' measured O 1s shifts in eight crystalline hydroxides and oxyhydroxides, r²SCAN's were 14% (0.16 eV) off on average, mostly too small, which passes our bar of 25%. LAK's and HSE06's were 12% off. In amorphous InGaZnO₄, ZnGa₂O₄ and ZnAl₂O₄, seven separations of O 1s from a metal's line, less the same in that metal's own oxide, were 92% (0.23 eV) off in r²SCAN, which misses that bar, though the sources themselves scatter by 0.1 to 0.3 eV. The shifts of metal–metal bonds in GaSe and InSe had the right sign and were 33% too small, but are too few for a test. No shift at a vacancy or a hydride was checked.", "series": "XPS shifts: oxygen vacancies in amorphous In–Zn oxide (In:Zn = 1:5)", "cell": {"name": "cell 2, site 94", "atoms_with_no_defect": "In12 Zn60 O78", "side_Å": 12.24, "film's_density_g/cm³": 5.92}, "charge": "0", "metals_about_the_vacant_site_in_the_perfect_film": "Zn4", "atoms_within_4_Å_of_the_defect_or_described_below,_by_their_numbers_in_this_cell,_xyz_in_Å": "the vacant site: 0.00 0.00 0.00; Zn 71: 1.05 -0.05 -1.09; Zn 39: -0.87 -1.63 -0.04; Zn 56: 0.86 -0.69 1.61; Zn 25: -1.22 2.02 -0.35; O 124: -0.88 -1.54 1.97; O 134: 2.15 1.69 -0.81; O 118: -0.02 2.61 1.18; O 99: -2.66 1.11 0.81; O 84: 0.48 -0.43 -3.01; O 77: 2.14 -1.74 -1.50; Zn 30: -2.28 -0.22 2.22; O 137: 0.19 -3.23 -0.44; O 101: -2.71 -1.77 -0.56; O 108: 1.59 0.80 2.81; In 8: 2.10 2.29 1.26; O 126: -1.30 2.11 -2.29; Zn 61: -0.25 1.77 2.96; O 85: 2.42 -1.84 1.73; Zn 47: 2.26 -2.91 0.01; In 0: 0.55 -2.75 -2.55; Zn 36: -3.89 -0.04 -0.40", "about_this_form": ["In r²SCAN this form's highest filled level lies 0.3 to 0.7 eV under the conduction edge. "], "atoms": [{"line": "O 1s of atom 124", "is": "the most changed O within 4 Å", "neighbours_(and_how_many_O_each_metal_has)": "Zn at 1.94 Å (4 O), Zn at 1.95 Å (4 O), Zn at 1.97 Å (3 O), Zn at 2.01 Å (3 O)", "from_the_defect_Å": 2.65, "in_the_perfect_film": "Zn at 1.92 Å (4 O), Zn at 1.94 Å (4 O), Zn at 1.96 Å (4 O), Zn at 2.02 Å (4 O)", "moved_from_there_Å": 0.11, "initial-state_shift_in_r²SCAN_eV": 0.25, "of_which_the_change_from_the_perfect_film_eV": 0.18, "shift_with_the_hole_eV": {"r²SCAN": 0.18, "LAK": 0.15, "HSE06": 0.12}}, {"line": "Zn 2p of atom 71", "is": "a metal with a share of the trapped electrons", "neighbours": "O at 2.04, 2.05 and 2.08 Å; nearest metal Zn at 2.70 Å", "from_the_defect_Å": 1.51, "in_the_perfect_film": "O at 1.93, 1.97, 1.99 and 2.01 Å; nearest metal Zn at 2.93 Å", "moved_from_there_Å": 0.43, "s_electrons_gained_in_r²SCAN": 0.06, "initial-state_shift_in_r²SCAN_eV": 0.88, "of_which_the_change_from_the_perfect_film_eV": 0.88, "shift_with_the_hole_eV": {"r²SCAN": 0.14, "LAK": 0.08, "HSE06": 0.08}}], "other_atoms_within_4_Å": {"columns": "the atom (and its neighbours), its distance from the defect in Å, its initial-state shift in r²SCAN, and the change in that from the perfect film, in eV", "rows": ["Zn 39 (3 O, was 4 O) 1.85 0.54 0.79", "Zn 56 (3 O, was 4 O) 1.95 0.84 0.59", "Zn 25 (4 O, was 5 O) 2.39 0.27 0.49", "O 134 (InZn3) 2.85 0.60 -0.05", "O 118 (InZn3) 2.86 0.36 0.16", "O 99 (Zn4) 3.00 0.16 0.14", "O 84 (In2Zn2) 3.08 -0.06 -0.03", "O 77 (InZn3) 3.14 -0.20 -0.08", "Zn 30 (4 O) 3.19 0.03 0.07", "O 137 (InZn3) 3.27 -0.21 -0.06", "O 101 (InZn3) 3.29 0.03 0.01", "O 108 (InZn3) 3.32 0.65 0.01", "In 8 (5 O) 3.35 0.46 0.01", "O 126 (InZn3) 3.38 0.14 0.16", "Zn 61 (4 O) 3.46 0.42 0.01", "O 85 (Zn4) 3.49 0.06 -0.04", "Zn 47 (5 O) 3.68 -0.28 0.01", "In 0 (6 O) 3.80 0.05 -0.01", "Zn 36 (5 O) 3.91 -0.16 0.03"]}, "initial-state_shifts_in_r²SCAN_of_the_cell's_77_O": {"mean_change_from_the_perfect_film_of_the_11_within_4_Å_eV": 0.04, "greatest_eV": {"here": 0.77, "at_the_same_sites_in_the_perfect_film": 0.79}, "number_over_+0.8_eV": {"here": 0, "at_the_same_sites_in_the_perfect_film": 0}}, "mean_seconds_for_one_hole_on_16_vCPUs,_with_the_last_two_starting_from_r²SCAN's_orbitals": {"the start in PBEsol": 142, "r²SCAN": 213, "LAK": 262, "HSE06": 1576}, "run_times": ["r²SCAN ground state, with core levels and field gradients, in VASP, 2 runs (149 to 150 atoms): 463 to 552 s each on 16 vCPUs (AMD EPYC, Intel Xeon).", "single points with a core hole in r²SCAN, then LAK, then HSE06, in VASP, 2 runs (149 atoms): 2,157 to 2,231 s each on 16 vCPUs (Intel Xeon).", "LAK ground state, with core levels and field gradients, in VASP (149 atoms): 441 s on 16 vCPUs (Intel Xeon).", "HSE06 ground state, with core levels and field gradients, in VASP (149 atoms): 1,803 s on 16 vCPUs (AMD EPYC)."]}